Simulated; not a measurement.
{"property": "capture of carriers at a defect's level", "host": "β-Si₃N₄", "formula": "Si3N4", "space_group": "P6_3/m", "defect": "Bi on a site of Si", "symbol": "Bi_Si", "level": "(0/-1)", "method": "Every value is calculated by DFT, and not measured, in our plane-wave PAW DFT code. Each is under its method's name: the screened hybrid HSE06; DD-r²SCAN, which is r²SCAN with a share of 1/ε∞ = 0.248 of unscreened exact exchange; the middle-range hybrid HISS; or plain r²SCAN, whose gap is too narrow. The cell has 168 sites, on r²SCAN's lattice, with one mean-value k-point and smooth cutoffs centred on 480 eV (HSE06 and HISS) and 510 eV (DD-r²SCAN and r²SCAN). Each charge's start came from a search of many sites, shapes and spins in r²SCAN and HSE06. HSE06 relaxed those starts. To find two states that a downhill path joins, one charge's structure is then given the other charge and relaxed. Each method relaxed both states at those spins, and followed each along the line through the minima, with closed shells kept unpolarised. Lower electronic states were searched for at both minima's structures, and not at the other points. The points take a looser SCF tolerance than the default, which moved a test's energy by under 0.2 meV. Where the carrier leaves its orbital on the defect, the difference of the two curves is extended as a straight line. Levels have Kumagai and Oba's correction (Phys. Rev. B 89, 195205), and count from that method's own band edges. The ions beyond the cell are added, as a second vibration that a point charge displaces, to the relaxation energies, Huang–Rhys factors, light, barriers and cross-sections. Cross-sections follow Alkauskas, Yan and Van de Walle (Phys. Rev. B 90, 075202), on each method's anharmonic curves. All take HSE06's electron–phonon coupling with the bands within 26 meV of the edge, uncorrected for the cell's charge, and a point charge's Sommerfeld factor at HSE06's harmonic mean mass. That analysis is by our own code. There is no spin–orbit coupling, dispersion term, vibrational entropy or narrowing of the gap by vibrations.", "lab_check": {"result": "This kind missed most of the marks that were set before it was compared with measurements. Only its levels passed. The figures are HSE06's, mostly for Si, Ge and GaN, and no gate oxide or silicon nitride was checked.", "levels": "Passed in HSE06 and DD-r²SCAN, and missed in the other two. 55 of 57 were found, and missed by 0.13 eV on average (10% of the gap), and by up to 0.67. DD-r²SCAN's missed by 0.13, HISS's by 0.18 and r²SCAN's by 0.28. Differences within a host missed by 0.14 eV, which is 90% of their mean size, though those over 0.2 eV had the right sign in 93% of pairs. The only three in oxides (Ga₂O₃ and ZnO) were all about 0.4 eV too shallow (34 to 71% of their depth). HSE06's gaps of GaN and AlN are 8% too narrow, and the other hybrids' 5 to 16% too wide. Oxides' gaps may be further off.", "relaxation_energies": "Missed. 20 were too large by 0.17 eV on average (53% of the measured mean), as an offset and not a factor, and the other hybrids' were larger still. In GaN about 0.07 eV of that comes from how the measured ones are defined. Changes within a host were good to 28%, and those over 0.1 eV had the right sign in 96% of pairs. Ten phonon energies were 37% too low, largely as they leave out the ions beyond the cell.", "light": "Missed. All 16 energies were too low, by 0.45 eV on average (17%; DD-r²SCAN's missed by 12% and HISS's by 11%) and by up to 1.3 in ZnO, though changes over 0.2 eV within a host all had the right sign. Ten widths in GaN were within 11% on average, but their order was unreliable.", "cross_sections": "Missed badly. 30 of 44 got a value. The 16 that release under three times their relaxation energy were off by a median factor of 10, and by up to 10⁵. The other 14 were off by a median factor of about 6,000, and by up to 10¹⁰ or more, nearly all too low, as were all 7 at attractive centres.", "barriers": "Missed. The cross-sections' own had a value for only 11, which missed by 0.02 eV on average, or as much as their size. Of the 16 classical barriers on the curves, 8 were under 0.1 eV, and the rest were 0.12 to 2.3 eV. So a high barrier or a small cross-section here doesn't show that the real capture is slow."}, "known_error": "A random sample, of 69 levels of 25 defects, was repeated in HSE06 in a cell about twice as large, at one k-point. In gaps over 2 eV the levels moved by 0.3% of the gap on average, the relaxation energies by 1.5% of their mean and the barriers by 5% of theirs. In narrower gaps those were 1.3%, 7% and 27%, the last mostly in a few cases. Cross-sections typically moved under twofold, but at worst by over 10⁵ (in Ge). By the later, fuller set of those repeats, about one in nine distances between the minima, and one in seven Huang–Rhys factors, moved by 10% or more. Searching 26 crossings in all coordinates changed their barriers by about 20% of their mean, and lowered 5 by over 0.1 eV. In a small cell, VASP's HSE06 repeated 172 sums of the two relaxation energies to 0.3% of their mean in the wider gaps, and to 0.5% in the narrower. In one more it ended in another electronic state, and was 55% higher. A barrier that rests on an extended curve is rough. Searching 47 defects again, with three times the random moves, found a state that was over 0.1 eV lower at 5 of their 154 stable charges (3%), all in oxides.", "definitions": "Q is the mass-weighted distance along the straight line from the higher charge's minimum (x = 0) to the lower's (x = 1). A charge's relaxation energy is its energy at the other's structure above its own minimum. Its phonon energy is from the cell's curvature along Q about that minimum, and its Huang–Rhys factor counts the phonons in its relaxation. A barrier on the curves is the least classical energy at which the two states meet, with the carrier at its band's edge. Tunnelling or a crossing off the line can make a real activation energy far lower, and a repulsive centre's field adds to it. Marcus's is (released − λ)²/4λ, for the mean relaxation energy λ, where the two are within twofold. A capture is inverted if it releases more than the final charge's relaxation energy. Light's energies are vertical ones, between the level and that band's edge. They're given where they lie in the gap and both charges keep the carrier on the defect, and don't show that it glows. A width is at half height, for a Gaussian. It takes one vibration along the line for all those in the cell, and so is narrower than they would give wherever soft and stiff ones both take part. A cross-section is for direct capture by many phonons alone, into one final structure, and is the coefficient over √(3kT/m), with the density-of-states mass. It leaves out capture through excited or hydrogen-like states, other vibrations, Auger capture and light, so a real one can be far larger. The carrier is taken to be in its band, though many oxides trap holes by themselves. A host's atom between the sites, with an empty site beside it, has sometimes just swung aside by about 1 Å, with its bonds whole. A small v is a vacancy.", "notes_with_values_in_HSE06_unless_they_name_another_method": ["Some of these results are doubtful; see the notes after them."], "band_gap_eV": {"HSE06": 5.77, "DD-r²SCAN": 6.95, "HISS": 6.62, "r²SCAN": 4.99}, "level_above_valence_band_eV": {"HSE06": 2.75, "DD-r²SCAN": 3.36, "HISS": 3.33, "r²SCAN": 1.1}, "distance_between_the_minima_u½Å": {"HSE06": 5.01, "DD-r²SCAN": 3.96, "HISS": 3.26, "r²SCAN": 26.39}, "longest_move_of_an_atom_Å": {"HSE06": 0.31, "DD-r²SCAN": 0.27, "HISS": 0.25, "r²SCAN": 1.75}, "part_of_each_relaxation_energy_from_ions_beyond_the_cell_eV": 0.21, "states": [{"charge": 0, "net_spin_μB": 1, "structure_in_HSE06": "One Bi lies on a 4-fold site of Si, with 4 N at 2.09 to 2.11 Å.", "relaxation_energy_eV": {"HSE06": 0.96, "DD-r²SCAN": 0.95, "HISS": 0.96, "r²SCAN": 0.68}, "phonon_energy_meV": {"HSE06": 16, "DD-r²SCAN": 19, "HISS": 24, "r²SCAN": 22}, "Huang_Rhys_factor": {"HSE06": 49.0, "DD-r²SCAN": 40.0, "HISS": 33.0, "r²SCAN": 23.0}}, {"charge": -1, "net_spin_μB": 0, "structure_in_HSE06": "One Bi lies 0.31 Å from a 4-fold site of Si, with 4 N at 2.15 to 2.20 Å.", "relaxation_energy_eV": {"HSE06": 0.88, "DD-r²SCAN": 0.9, "HISS": 0.94, "r²SCAN": 1.87}, "phonon_energy_meV": {"HSE06": 20, "DD-r²SCAN": 23, "HISS": 27, "r²SCAN": 16}, "Huang_Rhys_factor": {"HSE06": 36.0, "DD-r²SCAN": 32.0, "HISS": 29.0, "r²SCAN": 100.0}}], "electron_capture": {"reaction": "Bi_Si(0) + e⁻ → Bi_Si(-1)", "centre": "neutral", "energy_released_eV": {"HSE06": 3.01, "DD-r²SCAN": 3.59, "HISS": 3.3, "r²SCAN": 3.88}, "barrier_on_the_curves_eV": {"HSE06": "not found, as the level stops moving", "DD-r²SCAN": "over 2.5", "HISS": "over 2.5", "r²SCAN": "not found, as the level stops moving"}, "Marcus's_barrier_eV": {"HSE06": 1.19, "DD-r²SCAN": 1.92, "HISS": 1.46}, "emitted_light_eV": {"HSE06": 2.13, "DD-r²SCAN": 2.69, "HISS": 2.36, "r²SCAN": 2.02}, "its_width_at_0_K_eV": {"HSE06": 0.42, "DD-r²SCAN": 0.45, "HISS": 0.48}, "absorbed_light_that_frees_the_carrier_eV": {"HSE06": 3.98, "DD-r²SCAN": 4.53, "HISS": 4.26, "r²SCAN": 4.56}, "direct_multiphonon_cross_section_at_300_K_cm²": {"DD-r²SCAN": "under 1e-24", "HISS": "under 1e-24"}, "in_HSE06": {"coupling_eV_per_u½Å": 0.063, "coupling_taken_at": "Bi_Si(-1)", "Sommerfeld_factor_at_300_K": 1.0}}, "hole_capture": {"reaction": "Bi_Si(-1) + h⁺ → Bi_Si(0)", "centre": "attractive", "energy_released_eV": {"HSE06": 2.75, "DD-r²SCAN": 3.36, "HISS": 3.33, "r²SCAN": 1.1}, "barrier_rests_on_an_extended_curve_in": "r²SCAN", "barrier_on_the_curves_eV": {"DD-r²SCAN": "not found, as too few points count", "r²SCAN": "0.2 to 0.6, by where the extension begins"}, "Marcus's_barrier_eV": {"HSE06": 0.91, "DD-r²SCAN": 1.61, "HISS": 1.49}, "emitted_light_eV": {"HSE06": 1.79, "DD-r²SCAN": 2.42, "HISS": 2.37, "r²SCAN": 0.43}, "its_width_at_0_K_eV": {"HSE06": 0.46, "DD-r²SCAN": 0.48, "HISS": 0.5}, "absorbed_light_that_frees_the_carrier_eV": {"HSE06": 3.63, "DD-r²SCAN": 4.26, "HISS": 4.26, "r²SCAN": 2.97}, "doubts_on_the_cross_section": "With the coupling at Bi_Si(-1) instead, HSE06 gives 3.3e-22 cm². An attractive centre often captures much faster through its hydrogen-like states.", "direct_multiphonon_cross_section_at_300_K_cm²": {"HSE06": 2.5e-24, "HISS": "under 1e-24"}, "in_HSE06": {"coupling_eV_per_u½Å": 0.0003, "coupling_taken_at": "Bi_Si(0)", "Sommerfeld_factor_at_300_K": 21.0, "coefficient_at_300_K_cm³_per_s": 2.9e-17, "cross_section_cm²": {"150 K": 1.1e-24, "450 K": 7.6e-24}, "its_activation_energy_near_300_K_eV": 0.05}}, "agreement_between_methods": {"the_level_lies": {"in the gap's lower half": "HSE06, DD-r²SCAN and r²SCAN", "in the gap's upper half": "HISS"}, "the_electron's_capture_is": {"inverted": "HSE06, DD-r²SCAN, HISS and r²SCAN"}, "the_hole's_capture_is": {"inverted": "HSE06, DD-r²SCAN, HISS and r²SCAN"}, "range_of_λ_among_the_hybrids_as_percent_of_its_mean": 3}, "atoms_in_HSE06": {"orbital_that_takes_the_carrier": "By Löwdin's projections at x = 0.5 and one k-point, which can make like atoms differ, it has 29% on Bi1 (mostly s), 20% on N3 (mostly p), 19% on N4 (mostly p), 12% on N2 (mostly p) and 7% on N1 (mostly p), and 1% on the half of the atoms that is furthest from the defect.", "bonds_and_near_distances_that_change_most_Å_from_0_to_-1": ["N3–Bi1 2.107 → 2.202", "N4–Bi1 2.108 → 2.198", "N1–Bi1 2.087 → 2.163", "N2–Bi1 2.089 → 2.152", "Si2–N2 1.696 → 1.663", "Si1–N5 1.764 → 1.797"], "columns": "atom | place at x = 0, in Å from the defect's middle | move to x = 1, in Å | moments at x = 0 and 1, in μB | Bader charges likewise", "nearest_atoms": ["Bi1 | 0.00 0.00 0.00 | -0.22 -0.18 0.00 | 0.21 0.00 | 1.93 1.70", "N1 | 1.98 0.67 0.00 | -0.18 -0.07 0.00 | 0.13 0.00 | -2.09 -2.16", "N2 | 0.31 -2.07 0.00 | 0.23 -0.13 0.00 | 0.08 0.00 | -2.13 -2.21", "N3 | -0.97 0.39 1.83 | 0.09 0.27 0.10 | 0.20 0.00 | -2.08 -2.22", "N4 | -0.97 0.39 -1.83 | 0.10 0.27 -0.09 | 0.20 0.00 | -2.08 -2.22", "Si1 | -2.48 1.09 1.53 | 0.05 0.06 0.03 | 0.01 0.00 | 3.19 3.18", "N5 | -3.15 0.54 0.00 | 0.06 0.02 0.00 | 0.00 0.00 | -2.38 -2.37", "Si2 | 0.30 -2.88 -1.49 | 0.06 -0.03 0.00 | 0.01 0.00 | 3.20 3.19"]}, "curves_in_HSE06": {"columns": "x | Q in u½Å | the cell's energy in eV above its own minimum, of Bi_Si(0) | of Bi_Si(-1). Brackets mark a point that the curve leaves out, as one charge's electrons are changing their state there or before it, and a dash one that wasn't obtained.", "points": ["-1.43 | -7.18 | 2.623 | 3.763", "-1.11 | -5.58 | 1.433 | 2.595", "-0.79 | -3.98 | 0.650 | 1.780", "-0.44 | -2.22 | 0.176 | 1.183", "0.00 | 0.00 | 0.000 | 0.674", "0.25 | 1.25 | 0.045 | 0.437", "0.50 | 2.51 | 0.179 | 0.226", "0.75 | 3.76 | 0.409 | 0.065", "1.00 | 5.01 | 0.757 | 0.000", "1.38 | 6.92 | 1.545 | 0.193", "1.66 | 8.32 | 2.332 | 0.618", "1.97 | 9.88 | 3.414 | 1.403", "2.30 | 11.55 | (4.788) | 2.589"]}, "host_crystal": {"primitive_cell_Å": ["0.0000 0.0000 -2.9061", "3.8027 -6.5865 0.0000", "-7.6055 0.0000 0.0000"], "supercell_matrix": [[0, 2, 1], [0, 1, -1], [-4, -1, 0]], "nearest_image_Å": 13.2, "means_over_directions_in_r²SCAN": {"optical_permittivity": 4.02, "static_permittivity": 7.75, "mean_longitudinal_optical_phonon_meV": 130}, "masses_of_one_band_and_valley_in_HSE06": {"electron": {"density_of_states": 0.71, "harmonic_mean": 0.47}, "hole": {"density_of_states": 1.0, "harmonic_mean": 0.96}}}, "notes_on_the_results": {"notes_with_values_in_HSE06_unless_they_name_another_method": ["Bi_Si(0) is never the lowest charge (a negative U), by at least 0.18 eV: +1 and -1 are equal at 1.98 eV from the valence band's edge.", "This Bi_Si(-1) lies 0.95 eV above the lowest that was found at that charge, and so is metastable. The level between the two charges' lowest states is at 1.80 eV from the valence band's edge.", "In HSE06 and r²SCAN the level stops moving along the line before it reaches the conduction band. An excited state, which an extended curve may follow, or other motions could still take it there, so this doesn't show that electrons are captured slowly.", "In r²SCAN an atom ended over 0.25 Å from its start, so the values are for another structure than HSE06's.", "In r²SCAN the carrier changes its orbital on the defect between the minima. The curves keep to one orbital, so barriers beyond that change are less sure.", "In r²SCAN a curve has a hump between the minima, so the straight line is a poor path, and its barriers, phonon energies and cross-sections may be far off."]}, "run_times": ["HSE06 relaxation and search for lower electronic states in our DFT code, 4 runs (168 atoms): 15 to 22 s each on one H200.", "HSE06 in our DFT code: both charges' relaxations, the points of both curves, and the searches for lower electronic states (168 atoms): 141 s on one H200.", "HSE06 relaxation of the perfect supercell, and band edges in the primitive cell, in our DFT code (168 atoms): 27 s on one H200.", "HSE06 electron–phonon couplings with the band edges in our DFT code (168 atoms): 80 s on one H200.", "DD-r²SCAN in our DFT code: both charges' relaxations, the points of both curves, and the searches for lower electronic states (168 atoms): 196 s on one H200.", "DD-r²SCAN relaxation of the perfect supercell, and band edges in the primitive cell, in our DFT code (168 atoms): 17 s on one H200.", "HISS in our DFT code: both charges' relaxations, the points of both curves, and the searches for lower electronic states (168 atoms): 162 s on one H200.", "HISS relaxation of the perfect supercell, and band edges in the primitive cell, in our DFT code (168 atoms): 37 s on one H200.", "r²SCAN in our DFT code: both charges' relaxations, the points of both curves, and the searches for lower electronic states (168 atoms): 595 s on 32 vCPUs (AMD EPYC).", "r²SCAN relaxation of the perfect supercell, and band edges in the primitive cell, in our DFT code (168 atoms): 12 s on 32 vCPUs (AMD EPYC)."]}